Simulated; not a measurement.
{"formula": "Sr2MnWO6", "space_group": "P2_1/c", "property": "electronic permittivity and Born charges", "method": {"name": "HSE06 perturbation theory, with the ions held, on the structure from r²SCAN+U (U = 1.7 eV on Mn and 3 eV on W), in its magnetic order", "program": "dft", "known_error": "In our tests of HSE06 on 15 magnetic insulators, beside four in which it gave no value or didn't finish, the electronic permittivity was typically 6% from the measured one, and no crystal's mean error was much over 10%, except in two compounds of Eu, whose values were 20 and 51% too high."}, "notes": ["The indices and the reflectance, at normal incidence, hold well below the gap and above the vibrations, and the polarisability is by Clausius and Mossotti's relation. A single permittivity is a mean over directions, and the single index and the reflectance follow from the mean electronic permittivity. The principal indices are listed lowest first, and the birefringence is their spread.", "Tensors have x along a and y in the plane of a and b, and a Born tensor is that of the atom at its site's listed position, with a row for each direction of the field. An element's sites are numbered in the structure's order.", "The structure's stability wasn't tested in HSE06.", "The values leave out spin–orbit coupling.", "The remaining notes are on the crystal's structure and ground state.", "In our tests on oxides of divalent Mn or Ni, the gap in r²SCAN with a U was mostly too narrow, by up to 1.8 eV.", "r²SCAN+U can choose the wrong magnetic order, or give one to a crystal that really has none."], "caution": "Some of these results are doubtful; see the notes after them.", "structure": {"cell": {"a": 5.679, "b": 5.694, "c": 9.819, "beta": 125.24}, "sites": [["Sr", "4e", 0.2543, 0.028, 0.7495], ["Mn", "2a", 0, 0, 0], ["W", "2d", 0.5, 0, 0.5], ["O", "4e", 0.2006, 0.0135, 0.2648], ["O", "4e", 0.2665, 0.7041, 0.0325], ["O", "4e", 0.3332, 0.2323, 0.0347]], "relaxed_in": "r²SCAN+U (U = 1.7 eV on Mn and 3 eV on W)", "starting_structure": "a measured one from the Crystallography Open Database"}, "values": {"electronic_permittivity": 4.28, "refractive_index": 2.07, "principal_refractive_indices": [2.065, 2.067, 2.073], "birefringence": 0.007, "reflectance_below_the_gap": 0.121, "electronic_polarisability_Å3_per_formula_unit": 16.2, "electronic_permittivity_tensor": [[4.29, 0, -0.01], [0, 4.27, 0], [-0.01, 0, 4.27]], "born_charges_e": [{"site": "Sr", "mean": 2.55, "tensor": [[2.59, -0.12, -0.08], [-0.14, 2.53, 0.04], [0.06, 0.1, 2.53]]}, {"site": "Mn", "mean": 2.95, "tensor": [[2.96, -0.22, 0.33], [0.19, 2.94, 0.01], [-0.29, 0.06, 2.96]]}, {"site": "W", "mean": 7.47, "tensor": [[7.48, -0.07, -0.06], [-0.08, 7.45, -0.1], [-0.06, -0.02, 7.49]]}, {"site": "O1", "mean": -2.59, "tensor": [[-1.87, 0, -0.44], [-0.06, -1.71, 0.12], [-0.38, 0.11, -4.18]]}, {"site": "O2", "mean": -2.58, "tensor": [[-3.24, 1.2, 0.19], [1.17, -2.72, -0.16], [0.25, -0.15, -1.78]]}, {"site": "O3", "mean": -2.59, "tensor": [[-2.69, -1.16, 0.2], [-1.24, -3.3, 0.28], [0.24, 0.29, -1.79]]}]}, "ground_state": {"method": "r²SCAN+U", "program": "dft", "energy_above_hull_meV_per_atom": 0, "magnetic_order": "antiferromagnetic"}, "notes_on_the_results": {"notes": ["The field's k-mesh was a little too coarse. So HSE06's response is corrected by half of the change that PBEsol+U shows from that mesh to a converged one, since HSE06's electronic permittivity changed by about that share in our tests. Uncorrected, the mean electronic permittivity is 4.26.", "The remaining notes are on the crystal's structure and ground state.", "In rougher runs, whose k-points may differ, another magnetic order has nearly the lowest one's energy, and a gap in r²SCAN+U that is about 0.4 eV narrower."]}, "run_times": {"this_property": ["HSE06 single point (40 atoms, 12 k-points, spin-polarised): 94 s on 16 vCPUs (AMD EPYC).", "HSE06 DFPT permittivity and Born charges with their ground state (40 atoms, 12 k-points, spin-polarised): 48 min on 32 vCPUs (AMD EPYC).", "PBEsol+U single point (40 atoms, 16 k-points, spin-polarised): 40 s on 4 vCPUs (AMD EPYC).", "PBEsol+U single point (40 atoms, 80 k-points, spin-polarised): 31 s on 16 vCPUs (AMD EPYC).", "PBEsol+U single point with band energies, 2 runs (40 atoms, 80 k-points, spin-polarised): 43 s (bands at 10 k-points) and 64 s (bands at 72 k-points) on 16 vCPUs (AMD EPYC).", "PBEsol+U DFPT permittivity and Born charges with their ground state (40 atoms, 12 k-points, spin-polarised): 5.4 min on 16 vCPUs (Intel Xeon).", "PBEsol+U DFPT permittivity and Born charges with their ground state (40 atoms, 32 k-points, 128-point k-mesh for the field's response in a reduced basis, spin-polarised): 8.4 min on 32 vCPUs (AMD EPYC).", "Together these used 32 vCPU-hours."]}}